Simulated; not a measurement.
{"material": "amorphous Ge₂₀Te₆₅S₁₅", "family": "selector and phase-change alloys", "design": {"base": "Te", "second": "Ge", "second_percent": 20, "third": "S", "third_percent": 15, "fourth": null, "fourth_percent": 0}, "nominal_atomic_percent": {"Ge": 20.0, "S": 15.0, "Te": 65.0}, "method": "A learned potential (a NEP) cooled 6 melts of about 100 atoms (starting temperature 1200 K) at 0.7 K/ps, under 0.3 GPa, and another, PET-MAD, annealed them. r²SCAN+rVV10 then relaxed each glass's atoms and volume at 0 K. The melts were cooled under a load, which was chosen to bring six trial glasses near their measured densities. So fast a quench leaves more disorder than a real glass has, and the composition may really crystallise or unmix. VASP then calculated the cells in r²SCAN+rVV10 at one k-point, without spin. A cell counts as relaxed if no force is over 0.15 eV/Å. A learned potential proposes how the ions follow a strain or a field, and directions in which it slides are pinned. That can leave one cell's modulus a fifth too high. The moduli are Voigt's averages, an upper bound. Neighbours are counted within 0.4 Å of the sum of their covalent radii but not across four-membered rings, and their means are over the atoms. The mean bond length averages each kind of bond's median. The formation energy is from the elements' crystals and molecules, whose runs had their own cutoff and k-meshes, with no correction. The electrons' responses are plain r²SCAN's. The spectrum is of independent electrons on a finer mesh, with the empty bands raised by HSE06's shift. Tauc's line is fitted where α is 100,000 to 400,000 per cm. The index is at 1550 nm, from that spectrum alone. The index leaves out the defects' absorption, below the Tauc gap or under 0.25 eV in r²SCAN. A nearly gapless cell's index can be a fifth from the others'.", "check_against_measurements": {"summary": "Against measurements on chalcogenide films and glasses, this method's mean error, and its root-mean-square error in a change, were: density 3% low and 4% (32 cases, and 1 with no value); Young's modulus 14% low and 20% (32 cases); index 7% high and 11% (18 cases); dielectric constant κ 4% high and 24% (8 cases, and 2 with no value); Tauc gap 22% low and 29% (27 cases). Over amorphous materials of all sorts, they were 1% high and 2% for 50 bond lengths, and 1% high and 13% for 53 coordination numbers. Between like materials the Tauc gap did no better than predicting no change. There were too few cases to judge dielectric constant κ. No formation energy or thermal conductivity was compared.", "properties": {"density": {"bar": "met", "least_change_taken_as_resolved": "10%"}, "Young's modulus": {"bar": "missed, with an error in a change of 20%, against a bar of 13% and 44% for predicting no change", "least_change_taken_as_resolved": "22%"}, "refractive index": {"bar": "missed, with an error in a change of 11%, against a bar of 3.5% and 22% for predicting no change", "least_change_taken_as_resolved": "13%"}, "mean bond length": {"bar": "missed, with an error in a change of 2.7% among films, against a bar of 2% and 22% for predicting no change", "least_change_taken_as_resolved": "4%"}, "mean coordination number": {"bar": "missed, with an error in a change of 13% (15% among films), against a bar of 10% and 69% for predicting no change", "least_change_taken_as_resolved": "17%"}}, "failed": {"Tauc gap, between like materials": "an error in a change of 29%, against a bar of 9% and 24% for predicting no change"}}, "remarks": ["Tauc's line is fitted to the cells' mean r²SCAN spectrum of independent electrons, raised by that much, where α is 100,000 to 400,000 cm⁻¹."], "density_g_per_cm3": {"mean": 4.988, "standard_error": 0.041, "cells": 6}, "youngs_modulus_gpa": {"mean": 18.823, "standard_error": 0.916, "cells": 6}, "refractive_index": {"mean": 3.936, "standard_error": 0.169, "cells": 4}, "tauc_gap_ev": {"mean": 0.799, "standard_error": 0.061, "cells": 4}, "mean_coordination": {"mean": 2.483, "standard_error": 0.022, "cells": 6}, "mean_bond_length_angstrom": {"mean": 2.604, "standard_error": 0.004, "cells": 6}, "formation_energy_ev_per_atom": {"mean": 0.004, "standard_error": 0.002, "cells": 6}, "reuss_lower_bound_on_youngs_modulus_gpa": 17.098, "neighbours": {"Ge": {"Ge": {"number": 0.117, "median_distance_angstrom": 2.492}, "S": {"number": 1.45, "median_distance_angstrom": 2.25}, "Te": {"number": 2.342, "median_distance_angstrom": 2.622}}, "S": {"Ge": {"number": 1.933, "median_distance_angstrom": 2.25}, "Te": {"number": 0.067, "median_distance_angstrom": 2.494}}, "Te": {"Ge": {"number": 0.721, "median_distance_angstrom": 2.622}, "Te": {"number": 1.421, "median_distance_angstrom": 2.813}}}, "spectrum": {"note": "Near and below the gap it includes the defect states that so fast a quench leaves.", "photon_energy_ev": [0.3, 0.8, 1.3, 1.8, 2.3, 2.8, 3.3, 3.8], "epsilon_2": [0.0, 2.211, 5.536, 11.517, 13.64, 13.119, 11.386, 9.188]}, "notes_on_the_results": {"remarks": ["Cell 1 gave no response to a field. The electrons didn't reach self-consistency.", "Cell 3 gave no response to a field. Its gap in r²SCAN is under 0.25 eV, which is too narrow for a finite field.", "Cell 4 gave no response to a field. Its gap in r²SCAN is under 0.25 eV, which is too narrow for a finite field.", "HSE06's highest filled and lowest empty levels at Γ, which may be a defect's, lie 1.14, 0.90, 0.31, 0.35 eV apart in the cells. It puts the six levels on each side of the gap 0.36 eV further apart, on average, than r²SCAN does.", "The cells' own indices are 3.596, 3.797, 3.966, 4.373, and those cells' mean density is 5.027 g/cm³.", "These cells' mean spectrum absorbs at the index's wavelength (α is about 20,000 cm⁻¹), so that figure is the real part."]}, "run_times": ["melt and quench on a learned NEP in LAMMPS, and an anneal on PET-MAD-S 1.6, 6 runs (100 atoms): 963 to 1,015 s each on 4 vCPUs (AMD EPYC).", "r²SCAN+rVV10 relaxation in VASP, 6 runs (100 atoms): 1,157 to 4,072 s each on 16 vCPUs (AMD EPYC, Intel Xeon).", "r²SCAN response to a field in VASP, with no result, 3 runs: 129 to 3,752 s each on 16 vCPUs (AMD EPYC, Intel Xeon).", "r²SCAN+rVV10 elastic constants in VASP, 6 runs (100 atoms): 997 to 2,035 s each on 16 vCPUs (AMD EPYC, Intel Xeon).", "HSE06 levels in VASP, 4 runs (100 atoms): 217 to 292 s each on 16 vCPUs (AMD EPYC).", "r²SCAN optical spectrum in VASP, 4 runs (100 atoms): 464 to 904 s each on 16 vCPUs (AMD EPYC, Intel Xeon).", "r²SCAN response to a field in VASP (100 atoms): 1,369 s on 16 vCPUs (Intel Xeon).", "r²SCAN+rVV10 force constants in VASP (100 atoms): 1,080 s on 16 vCPUs (AMD EPYC)."]}